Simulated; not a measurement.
{"formula": "Ca3Mn3(AsO4)4", "space_group": "P2_1/c", "property": "electric field gradients and quadrupole couplings", "method": {"name": "r²SCAN+U (U = 1.7 eV on Mn)", "program": "dft", "known_error": "In our tests on 74 crystals, none a known magnet or with a U, 83 quadrupole couplings lay typically 10% from the measured ones, but small ones can be far off, and in four salts with nearly degenerate d orbitals Fe's Mössbauer splittings were mostly 1.6 to 3 times too large."}, "notes": ["The gradients are for atoms at rest. Vzz is the tensor's principal value of largest size. A coupling is the size of eQVzz/h, for the isotope's tabulated quadrupole moment Q (Stone, IAEA, INDC(NDS)-0833, 2021). A site's number counts its element's sites in the structure's order.", "The gradients are those of the magnetic state, whose order, uneven filling of the orbitals or slight distortion can give a site a gradient or an asymmetry that the structure's symmetry forbids. Where it makes a site's atoms differ, the largest is given. An NQR line leaves out the hyperfine field of that order, which would split it.", "The remaining notes are on the crystal's structure and ground state.", "In our tests on oxides of divalent Mn or Ni, the gap in r²SCAN with a U was mostly too narrow, by up to 1.8 eV.", "r²SCAN+U can choose the wrong magnetic order, or give one to a crystal that really has none."], "caution": "Some of these results are doubtful; see the notes after them.", "values": {"sites": {"Ca1": {"Vzz_1e21_V_per_m2": 4.51, "asymmetry": 0.33, "isotope": "43Ca", "quadrupole_coupling_size_MHz": 4.44, "highest_NQR_line_MHz": 0.942}, "Ca2": {"Vzz_1e21_V_per_m2": -3.34, "asymmetry": 0.81, "isotope": "43Ca", "quadrupole_coupling_size_MHz": 3.29, "highest_NQR_line_MHz": 0.655}, "Mn1": {"Vzz_1e21_V_per_m2": 15.4, "asymmetry": 0.19, "isotope": "55Mn", "quadrupole_coupling_size_MHz": 123, "highest_NQR_line_MHz": 36.5}, "Mn2": {"Vzz_1e21_V_per_m2": -4.14, "asymmetry": 0.65, "isotope": "55Mn", "quadrupole_coupling_size_MHz": 33.1, "highest_NQR_line_MHz": 9.26}, "As1": {"Vzz_1e21_V_per_m2": -5.78, "asymmetry": 0.14, "Vzz_axis": "towards a neighbouring O", "isotope": "75As", "quadrupole_coupling_size_MHz": 43.4, "highest_NQR_line_MHz": 21.8}, "As2": {"Vzz_1e21_V_per_m2": 5.97, "asymmetry": 0.98, "isotope": "75As", "quadrupole_coupling_size_MHz": 44.9, "highest_NQR_line_MHz": 25.8}, "O1": {"Vzz_1e21_V_per_m2": 11.5, "asymmetry": 0.19, "isotope": "17O", "quadrupole_coupling_size_MHz": 7.15, "highest_NQR_line_MHz": 2.13}, "O2": {"Vzz_1e21_V_per_m2": 13.3, "asymmetry": 0.04, "isotope": "17O", "quadrupole_coupling_size_MHz": 8.26, "highest_NQR_line_MHz": 2.48}, "O3": {"Vzz_1e21_V_per_m2": 11.8, "asymmetry": 0.27, "isotope": "17O", "quadrupole_coupling_size_MHz": 7.28, "highest_NQR_line_MHz": 2.15}, "O4": {"Vzz_1e21_V_per_m2": 11.5, "asymmetry": 0.1, "isotope": "17O", "quadrupole_coupling_size_MHz": 7.1, "highest_NQR_line_MHz": 2.12}, "O5": {"Vzz_1e21_V_per_m2": 12.8, "asymmetry": 0.13, "isotope": "17O", "quadrupole_coupling_size_MHz": 7.95, "highest_NQR_line_MHz": 2.38}, "O6": {"Vzz_1e21_V_per_m2": 10.7, "asymmetry": 0.39, "isotope": "17O", "quadrupole_coupling_size_MHz": 6.6, "highest_NQR_line_MHz": 1.92}, "O7": {"Vzz_1e21_V_per_m2": 13.4, "asymmetry": 0.23, "isotope": "17O", "quadrupole_coupling_size_MHz": 8.27, "highest_NQR_line_MHz": 2.46}, "O8": {"Vzz_1e21_V_per_m2": 12.0, "asymmetry": 0.19, "isotope": "17O", "quadrupole_coupling_size_MHz": 7.45, "highest_NQR_line_MHz": 2.22}}}, "structure": {"cell": {"a": 9.104, "b": 5.164, "c": 17.371, "beta": 117.09}, "sites": [["Ca", "2a", 0, 0, 0], ["Ca", "4e", 0.3124, 0.0425, 0.2702], ["Mn", "2d", 0.5, 0, 0.5], ["Mn", "4e", 0.1936, 0.5223, 0.3776], ["As", "4e", 0.0362, 0.5147, 0.1547], ["As", "4e", 0.4377, 0.5098, 0.6008], ["O", "4e", 0.035, 0.6565, 0.6416], ["O", "4e", 0.0893, 0.1476, 0.589], ["O", "4e", 0.1533, 0.5725, 0.8556], ["O", "4e", 0.1808, 0.0533, 0.7569], ["O", "4e", 0.2584, 0.5521, 0.511], ["O", "4e", 0.4198, 0.1959, 0.9134], ["O", "4e", 0.4363, 0.6192, 0.6906], ["O", "4e", 0.4919, 0.7029, 0.8924]], "relaxed_in": "r²SCAN+U (U = 1.7 eV on Mn)", "starting_structure": "a calculated one from the Alexandria database"}, "ground_state": {"method": "r²SCAN+U", "program": "dft", "energy_above_hull_meV_per_atom": 5, "magnetic_order": "antiferromagnetic"}, "notes_on_the_results": {"notes": ["By Löwdin's projections, As1's p orbital along the axis of Vzz holds 0.67 electrons, and the two across it 0.68 each on average; As2's p orbital along the axis of Vzz holds 0.67 electrons, and the two across it 0.67 each on average. These counts move charge from anions to cations, so they compare only between sites with like neighbours, and to about 0.03 electron. In our tests an imbalance of under 0.2 electron followed the gradient poorly.", "Where the asymmetry is near 1, Vzz's sign and axis say little."]}, "run_times": {"this_property": ["r²SCAN+U single point with electric field gradients (104 atoms, 30 k-points, spin-polarised): 24 min on 16 vCPUs (Intel Xeon).", "r²SCAN+U single point (104 atoms, 30 k-points, spin-polarised): 12 min on 32 vCPUs (Intel Xeon).", "Together these used 13 vCPU-hours."]}}